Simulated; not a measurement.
{"material": "amorphous Sr₀.₈Mg₀.₂O₁ on 4H-SiC", "family": "amorphous insulators on GaN and silicon carbide", "design": {"channel": "4H-SiC", "host": "Sr", "guest": "Mg", "share": 0.2, "nitrogen": 0}, "what": "one periodic stack of amorphous Sr₀.₈Mg₀.₂O₁ and 4H-SiC(0001), with two interfaces", "formula": "Mg10Sr40C120H24O62Si120", "method": "Quenched from the melt with the learned potential PET-MAD, and partly relaxed in r²SCAN with the channel's inner planes held. The barriers use this stack's line-up, HSE06 edges for the channel, and dielectric-dependent PBE0 edges for the vibrating glass. The channel is two mirrored halves, whose backs are capped with hydrogen and face each other across a gap.", "check_against_measurements": {"summary": "Barriers for holes were compared with 18 photoemission values from three groups, mostly of simple oxides on GaN. A change of insulator within one group's values was 0.63 eV off, against 1.03 eV for predicting no change, but among the metal oxides alone it was hardly better than predicting no change. Barriers for electrons failed the same check (1.6 eV off, no better than no change), and oxynitrides, the interface's own dipole and the other properties are unchecked.", "properties": {"barrier for holes": {"bar": "missed, with an error in a change of 0.63 eV, where 0.5 was allowed and predicting no change gives 1.03", "least_change_taken_as_resolved": "0.65 eV"}}, "failed": {"barrier for electrons": "an error in a change of 1.63 eV, against a bar of 0.50 and 1.60 for predicting no change"}}, "known_limit": "Against 12 measured cases on GaN and SiC, ten of this method's conduction edges were within about 0.8 eV, as often high as low. MgO's was about 3 eV too low, and that of an oxide of Al and Ti 1.5 eV too high. So a change in the barrier for electrons between insulators was no better than predicting none.", "caveats": ["By our own rule, a cell is partly crystallised if its cations' strongest Bragg peak is over half a perfect crystal's. Glassy ones have 0.15 to 0.4 of it, and some lie between.", "The hybrid's gaps of these glasses can miss those of real films by about 2 eV either way. Silica's is 9.9 eV against a measured 8.9 (Afanas'ev and Stesmans, 2000), and MgO's barriers on GaN are 2.3 eV for holes and 0.1 for electrons, against a measured 1.2 and 2.8 (Supardan and colleagues, 2019)."], "quench_ps": 13.8, "partly_crystallised": false, "strongest_bragg_peak_of_the_cations": 0.233, "barriers_ev": {"electrons": 0.504, "holes": 0.944}, "r2scan_gap_at_one_k_point_ev": 1.571, "largest_force_left_ev_angstrom": 0.042, "structure_from_learned_potential": {"lattice_angstrom": [[9.228, 5.328, 0.0], [-9.228, 5.328, 0.0], [0.0, 0.0, 51.289]], "sites_fractional": [["Si", 0.9983, 0.4994, 0.5342], ["Si", 0.1673, 0.8316, 0.5353], ["Si", 0.0005, 0.9972, 0.5237], ["Si", 0.1655, 0.3343, 0.536], ["Si", 0.3336, 0.667, 0.5344], ["Si", 0.331, 0.1621, 0.5366], ["Si", 0.496, 0.4961, 0.5355], ["Si", 0.6651, 0.8293, 0.5352], ["Si", 0.5037, 0.0021, 0.5358], ["Si", 0.6667, 0.3331, 0.537], ["Si", 0.8306, 0.6653, 0.5339], ["Si", 0.8364, 0.168, 0.5345], ["C", 0.1666, 0.6668, 0.522], ["C", 0.3343, 0.9985, 0.5233], ["C", 0.1674, 0.1675, 0.5223], ["C", 0.3314, 0.4981, 0.5226], ["C", 0.5026, 0.8351, 0.5226], ["C", 0.4976, 0.3295, 0.5236], ["C", 0.6642, 0.6646, 0.5223], ["C", 0.8316, 0.997, 0.522], ["C", 0.6685, 0.1674, 0.5229], ["C", 0.8307, 0.4993, 0.5224], ["C", 0.0004, 0.8294, 0.5213], ["C", 0.0009, 0.3333, 0.5222], ["Si", 0.167, 0.6668, 0.4854], ["Si", 0.3344, 0.9999, 0.4859], ["Si", 0.1685, 0.1686, 0.4846], ["Si", 0.3327, 0.4997, 0.4857], ["Si", 0.5002, 0.8336, 0.4856], ["Si", 0.4999, 0.3324, 0.4862], ["Si", 0.6652, 0.6655, 0.4854], ["Si", 0.8314, 0.9994, 0.4843], ["Si", 0.6667, 0.1674, 0.4859], ["Si", 0.8319, 0.499, 0.4856], ["Si", 0.0002, 0.8313, 0.4841], ["Si", 0.0004, 0.3341, 0.4855], ["C", 0.1667, 0.5, 0.473], ["C", 0.3333, 0.8333, 0.473], ["C", 0.1667, 1.0, 0.473], ["C", 0.3333, 0.3333, 0.473], ["C", 0.5, 0.6667, 0.473], ["C", 0.5, 0.1667, 0.473], ["C", 0.6667, 0.5, 0.473], ["C", 0.8333, 0.8333, 0.473], ["C", 0.6667, 1.0, 0.473], ["C", 0.8333, 0.3333, 0.473], ["C", 0.0, 0.6667, 0.473], ["C", 0.0, 0.1667, 0.473], ["Si", 0.1667, 0.5, 0.4361], ["Si", 0.3333, 0.8333, 0.4361], ["Si", 0.1667, 1.0, 0.4361], ["Si", 0.3333, 0.3333, 0.4361], ["Si", 0.5, 0.6667, 0.4361], ["Si", 0.5, 0.1667, 0.4361], ["Si", 0.6667, 0.5, 0.4361], ["Si", 0.8333, 0.8333, 0.4361], ["Si", 0.6667, 1.0, 0.4361], ["Si", 0.8333, 0.3333, 0.4361], ["Si", 0.0, 0.6667, 0.4361], ["Si", 0.0, 0.1667, 0.4361], ["C", 0.1667, 0.6667, 0.4238], ["C", 0.3333, 0.0, 0.4238], ["C", 0.1667, 0.1667, 0.4238], ["C", 0.3333, 0.5, 0.4238], ["C", 0.5, 0.8333, 0.4238], ["C", 0.5, 0.3333, 0.4238], ["C", 0.6667, 0.6667, 0.4238], ["C", 0.8333, 0.0, 0.4238], ["C", 0.6667, 0.1667, 0.4238], ["C", 0.8333, 0.5, 0.4238], ["C", 0.0, 0.8333, 0.4238], ["C", 0.0, 0.3333, 0.4238], ["Si", 0.1667, 0.6667, 0.387], ["Si", 0.3333, 0.0, 0.387], ["Si", 0.1667, 0.1667, 0.387], ["Si", 0.3333, 0.5, 0.387], ["Si", 0.5, 0.8333, 0.387], ["Si", 0.5, 0.3333, 0.387], ["Si", 0.6667, 0.6667, 0.387], ["Si", 0.8333, 0.0, 0.387], ["Si", 0.6667, 0.1667, 0.387], ["Si", 0.8333, 0.5, 0.387], ["Si", 0.0, 0.8333, 0.387], ["Si", 0.0, 0.3333, 0.387], ["C", 1.0, 0.5, 0.3749], ["C", 0.1667, 0.8333, 0.3749], ["C", 0.0, 0.0, 0.3749], ["C", 0.1667, 0.3333, 0.3749], ["C", 0.3333, 0.6667, 0.3749], ["C", 0.3333, 0.1667, 0.3749], ["C", 0.5, 0.5, 0.3749], ["C", 0.6667, 0.8333, 0.3749], ["C", 0.5, 1.0, 0.3749], ["C", 0.6667, 0.3333, 0.3749], ["C", 0.8333, 0.6667, 0.3749], ["C", 0.8333, 0.1667, 0.3749], ["Si", 1.0, 0.5, 0.3379], ["Si", 0.1667, 0.8333, 0.3379], ["Si", 0.0, 0.0, 0.3379], ["Si", 0.1667, 0.3333, 0.3379], ["Si", 0.3333, 0.6667, 0.3379], ["Si", 0.3333, 0.1667, 0.3379], ["Si", 0.5, 0.5, 0.3379], ["Si", 0.6667, 0.8333, 0.3379], ["Si", 0.5, 1.0, 0.3379], ["Si", 0.6667, 0.3333, 0.3379], ["Si", 0.8333, 0.6667, 0.3379], ["Si", 0.8333, 0.1667, 0.3379], ["C", 0.1667, 0.6667, 0.3256], ["C", 0.3333, 0.0, 0.3256], ["C", 0.1667, 0.1667, 0.3256], ["C", 0.3333, 0.5, 0.3256], ["C", 0.5, 0.8333, 0.3256], ["C", 0.5, 0.3333, 0.3256], ["C", 0.6667, 0.6667, 0.3256], ["C", 0.8333, 0.0, 0.3256], ["C", 0.6667, 0.1667, 0.3256], ["C", 0.8333, 0.5, 0.3256], ["C", 0.0, 0.8333, 0.3256], ["C", 0.0, 0.3333, 0.3256], ["H", 0.1667, 0.6667, 0.3048], ["H", 0.3333, 0.0, 0.3048], ["H", 0.1667, 0.1667, 0.3048], ["H", 0.3333, 0.5, 0.3048], ["H", 0.5, 0.8333, 0.3048], ["H", 0.5, 0.3333, 0.3048], ["H", 0.6667, 0.6667, 0.3048], ["H", 0.8333, 0.0, 0.3048], ["H", 0.6667, 0.1667, 0.3048], ["H", 0.8333, 0.5, 0.3048], ["H", 0.0, 0.8333, 0.3048], ["H", 0.0, 0.3333, 0.3048], ["Si", 1.0, 0.5038, 0.9994], ["Si", 0.1713, 0.8367, 0.998], ["Si", 0.004, 0.0018, 0.9965], ["Si", 0.1633, 0.337, 0.9974], ["Si", 0.3322, 0.668, 0.0086], ["Si", 0.3349, 0.1706, 0.0072], ["Si", 0.4996, 0.502, 0.9979], ["Si", 0.665, 0.8311, 0.9978], ["Si", 0.5048, 0.0137, 0.9992], ["Si", 0.6711, 0.3384, 0.9999], ["Si", 0.8348, 0.6691, 0.9972], ["Si", 0.8318, 0.1668, 0.9988], ["C", 0.166, 0.6697, 0.0129], ["C", 0.3341, 0.0027, 0.0125], ["C", 0.1669, 0.1715, 0.0111], ["C", 0.3323, 0.4993, 0.0116], ["C", 0.5, 0.8387, 0.0115], ["C", 0.5019, 0.3375, 0.0125], ["C", 0.6662, 0.6666, 0.0111], ["C", 0.8342, 0.9993, 0.0105], ["C", 0.6697, 0.1713, 0.0127], ["C", 0.8356, 0.5051, 0.0122], ["C", 0.0032, 0.8357, 0.0103], ["C", 0.9997, 0.3351, 0.0116], ["Si", 0.165, 0.6669, 0.0499], ["Si", 0.3332, 0.9999, 0.0497], ["Si", 0.1651, 0.167, 0.0491], ["Si", 0.333, 0.4989, 0.0494], ["Si", 0.5015, 0.8354, 0.0494], ["Si", 0.5015, 0.335, 0.0497], ["Si", 0.6675, 0.667, 0.0481], ["Si", 0.8337, 0.9991, 0.0479], ["Si", 0.6679, 0.1678, 0.049], ["Si", 0.8338, 0.501, 0.0487], ["Si", 0.9997, 0.8334, 0.0478], ["Si", 0.9993, 0.3332, 0.0485], ["C", 0.1667, 0.5, 0.0613], ["C", 0.3333, 0.8333, 0.0613], ["C", 0.1667, 1.0, 0.0613], ["C", 0.3333, 0.3333, 0.0613], ["C", 0.5, 0.6667, 0.0613], ["C", 0.5, 0.1667, 0.0613], ["C", 0.6667, 0.5, 0.0613], ["C", 0.8333, 0.8333, 0.0613], ["C", 0.6667, 1.0, 0.0613], ["C", 0.8333, 0.3333, 0.0613], ["C", 0.0, 0.6667, 0.0613], ["C", 0.0, 0.1667, 0.0613], ["Si", 0.1667, 0.5, 0.0982], ["Si", 0.3333, 0.8333, 0.0982], ["Si", 0.1667, 1.0, 0.0982], ["Si", 0.3333, 0.3333, 0.0982], ["Si", 0.5, 0.6667, 0.0982], ["Si", 0.5, 0.1667, 0.0982], ["Si", 0.6667, 0.5, 0.0982], ["Si", 0.8333, 0.8333, 0.0982], ["Si", 0.6667, 1.0, 0.0982], ["Si", 0.8333, 0.3333, 0.0982], ["Si", 0.0, 0.6667, 0.0982], ["Si", 0.0, 0.1667, 0.0982], ["C", 0.1667, 0.6667, 0.1105], ["C", 0.3333, 0.0, 0.1105], ["C", 0.1667, 0.1667, 0.1105], ["C", 0.3333, 0.5, 0.1105], ["C", 0.5, 0.8333, 0.1105], ["C", 0.5, 0.3333, 0.1105], ["C", 0.6667, 0.6667, 0.1105], ["C", 0.8333, 0.0, 0.1105], ["C", 0.6667, 0.1667, 0.1105], ["C", 0.8333, 0.5, 0.1105], ["C", 0.0, 0.8333, 0.1105], ["C", 0.0, 0.3333, 0.1105], ["Si", 0.1667, 0.6667, 0.1473], ["Si", 0.3333, 0.0, 0.1473], ["Si", 0.1667, 0.1667, 0.1473], ["Si", 0.3333, 0.5, 0.1473], ["Si", 0.5, 0.8333, 0.1473], ["Si", 0.5, 0.3333, 0.1473], ["Si", 0.6667, 0.6667, 0.1473], ["Si", 0.8333, 0.0, 0.1473], ["Si", 0.6667, 0.1667, 0.1473], ["Si", 0.8333, 0.5, 0.1473], ["Si", 0.0, 0.8333, 0.1473], ["Si", 0.0, 0.3333, 0.1473], ["C", 1.0, 0.5, 0.1594], ["C", 0.1667, 0.8333, 0.1594], ["C", 0.0, 0.0, 0.1594], ["C", 0.1667, 0.3333, 0.1594], ["C", 0.3333, 0.6667, 0.1594], ["C", 0.3333, 0.1667, 0.1594], ["C", 0.5, 0.5, 0.1594], ["C", 0.6667, 0.8333, 0.1594], ["C", 0.5, 1.0, 0.1594], ["C", 0.6667, 0.3333, 0.1594], ["C", 0.8333, 0.6667, 0.1594], ["C", 0.8333, 0.1667, 0.1594], ["Si", 1.0, 0.5, 0.1964], ["Si", 0.1667, 0.8333, 0.1964], ["Si", 0.0, 0.0, 0.1964], ["Si", 0.1667, 0.3333, 0.1964], ["Si", 0.3333, 0.6667, 0.1964], ["Si", 0.3333, 0.1667, 0.1964], ["Si", 0.5, 0.5, 0.1964], ["Si", 0.6667, 0.8333, 0.1964], ["Si", 0.5, 1.0, 0.1964], ["Si", 0.6667, 0.3333, 0.1964], ["Si", 0.8333, 0.6667, 0.1964], ["Si", 0.8333, 0.1667, 0.1964], ["C", 0.1667, 0.6667, 0.2087], ["C", 0.3333, 0.0, 0.2087], ["C", 0.1667, 0.1667, 0.2087], ["C", 0.3333, 0.5, 0.2087], ["C", 0.5, 0.8333, 0.2087], ["C", 0.5, 0.3333, 0.2087], ["C", 0.6667, 0.6667, 0.2087], ["C", 0.8333, 0.0, 0.2087], ["C", 0.6667, 0.1667, 0.2087], ["C", 0.8333, 0.5, 0.2087], ["C", 0.0, 0.8333, 0.2087], ["C", 0.0, 0.3333, 0.2087], ["H", 0.1667, 0.6667, 0.2295], ["H", 0.3333, 0.0, 0.2295], ["H", 0.1667, 0.1667, 0.2295], ["H", 0.3333, 0.5, 0.2295], ["H", 0.5, 0.8333, 0.2295], ["H", 0.5, 0.3333, 0.2295], ["H", 0.6667, 0.6667, 0.2295], ["H", 0.8333, 0.0, 0.2295], ["H", 0.6667, 0.1667, 0.2295], ["H", 0.8333, 0.5, 0.2295], ["H", 0.0, 0.8333, 0.2295], ["H", 0.0, 0.3333, 0.2295], ["O", 0.6603, 0.6175, 0.6205], ["Sr", 0.9712, 0.424, 0.8075], ["O", 0.6693, 0.8274, 0.5675], ["Sr", 0.357, 0.3247, 0.602], ["O", 0.3449, 0.1296, 0.8973], ["Sr", 0.705, 0.6937, 0.7245], ["O", 0.9827, 0.6632, 0.8067], ["O", 0.4295, 0.8162, 0.6196], ["O", 0.6122, 0.9646, 0.9106], ["O", 0.408, 0.7247, 0.8566], ["O", 0.4476, 0.2045, 0.6318], ["O", 0.162, 0.3218, 0.5677], ["Sr", 0.1633, 0.6563, 0.6543], ["O", 0.8133, 0.981, 0.7385], ["O", 0.5141, 0.0055, 0.5684], ["O", 0.2795, 0.7008, 0.9122], ["Sr", 0.8063, 0.506, 0.8756], ["Sr", 0.7575, 0.0077, 0.6955], ["Sr", 0.4022, 0.4951, 0.8366], ["O", 0.1037, 0.1108, 0.6199], ["O", 0.5061, 0.0278, 0.9683], ["Sr", 0.2238, 0.105, 0.6609], ["O", 0.2718, 0.754, 0.7532], ["O", 0.2625, 0.4359, 0.7452], ["Sr", 0.5657, 0.2999, 0.6931], ["Sr", 0.7588, 0.5169, 0.7796], ["O", 0.5824, 0.9032, 0.7999], ["O", 0.3149, 0.2167, 0.7047], ["Mg", 0.4782, 0.8874, 0.8323], ["O", 0.0309, 0.7432, 0.884], ["O", 0.0131, 0.1576, 0.6824], ["O", 0.2624, 0.9045, 0.6628], ["O", 0.6715, 0.3272, 0.5686], ["Sr", 0.5254, 0.0365, 0.6493], ["Sr", 0.2175, 0.3858, 0.6985], ["Mg", 0.655, 0.4992, 0.9494], ["O", 0.646, 0.4339, 0.9141], ["O", 0.1565, 0.3399, 0.9659], ["O", 0.8384, 0.6825, 0.5658], ["Sr", 0.0577, 0.0312, 0.7242], ["O", 0.8306, 0.6633, 0.9654], ["Mg", 0.7019, 0.1785, 0.5852], ["Sr", 0.4906, 0.2144, 0.8266], ["O", 0.6517, 0.6655, 0.7698], ["O", 0.9631, 0.4161, 0.8569], ["O", 0.9971, 0.5044, 0.5655], ["Sr", 0.1928, 0.8666, 0.7867], ["Sr", 0.4088, 0.3096, 0.753], ["O", 0.1666, 0.0596, 0.7654], ["Sr", 0.2142, 0.2116, 0.9296], ["Sr", 0.3077, 0.977, 0.6009], ["Sr", 0.8542, 0.7321, 0.6605], ["Sr", 0.6486, 0.2018, 0.9338], ["O", 0.7806, 0.4899, 0.6701], ["Sr", 0.7666, 0.1966, 0.7543], ["Sr", 0.1522, 0.2744, 0.7855], ["O", 0.1591, 0.5884, 0.7016], ["O", 0.0234, 0.0168, 0.9654], ["Mg", 0.158, 0.55, 0.7423], ["O", 0.9987, 0.0859, 0.8995], ["O", 0.8912, 0.1644, 0.7954], ["O", 0.3061, 0.1468, 0.5678], ["O", 0.1978, 0.8326, 0.9674], ["Mg", 0.4726, 0.3458, 0.8905], ["O", 0.8422, 0.1538, 0.5658], ["O", 0.3121, 0.933, 0.8329], ["O", 0.3884, 0.3347, 0.8013], ["O", 0.341, 0.6768, 0.5658], ["O", 0.6616, 0.7635, 0.6797], ["Sr", 0.1697, 0.5185, 0.5959], ["O", 0.6771, 0.2617, 0.7934], ["Sr", 0.8054, 0.9092, 0.7837], ["Sr", 0.2748, 0.8604, 0.7112], ["O", 0.148, 0.8276, 0.5668], ["Sr", 0.4957, 0.6586, 0.6446], ["Mg", 0.7029, 0.109, 0.8109], ["O", 0.4989, 0.5004, 0.5671], ["Sr", 0.114, 0.9891, 0.874], ["O", 0.6416, 0.8222, 0.9668], ["Mg", 0.9849, 0.6578, 0.5834], ["Sr", 0.7292, 0.4163, 0.6257], ["Sr", 0.142, 0.683, 0.8453], ["Mg", 0.5011, 0.8307, 0.5845], ["O", 0.3383, 0.4229, 0.8947], ["O", 0.9687, 0.7861, 0.7075], ["O", 0.9114, 0.331, 0.9167], ["Sr", 0.9084, 0.5342, 0.7116], ["O", 0.007, 0.6174, 0.6185], ["Sr", 0.4215, 0.6703, 0.7771], ["O", 0.6588, 0.4359, 0.7324], ["Sr", 0.0366, 0.6929, 0.9335], ["Sr", 0.4106, 0.7985, 0.9505], ["Sr", 0.9891, 0.2339, 0.6407], ["Mg", 0.6667, 0.6529, 0.5841], ["Sr", 0.8256, 0.9848, 0.9372], ["O", 0.2265, 0.514, 0.808], ["O", 0.5655, 0.4149, 0.8565], ["Sr", 0.4923, 0.6875, 0.8961], ["O", 0.6658, 0.3474, 0.969], ["O", 0.6259, 0.0789, 0.8469], ["Sr", 0.9942, 0.056, 0.5808], ["O", 0.9534, 0.4399, 0.7529], ["O", 0.014, 0.5173, 0.9682], ["O", 0.2343, 0.4603, 0.6398], ["O", 0.5871, 0.0881, 0.6958], ["Mg", 0.9858, 0.3458, 0.9515], ["Sr", 0.1345, 0.463, 0.8924], ["Sr", 0.8279, 0.1589, 0.878], ["O", 0.8297, 0.1719, 0.9672], ["O", 0.488, 0.4873, 0.9669], ["O", 0.7521, 0.1926, 0.6219], ["Sr", 0.4067, 0.9418, 0.8852]]}, "structure_after_r2scan": {"lattice_angstrom": [[9.228, 5.328, 0.0], [-9.228, 5.328, 0.0], [0.0, 0.0, 51.289]], "sites_fractional": [["Si", 0.9982, 0.4979, 0.5343], ["Si", 0.1663, 0.8303, 0.5351], ["Si", 0.9992, 0.9965, 0.524], ["Si", 0.1663, 0.3358, 0.536], ["Si", 0.3323, 0.6658, 0.5345], ["Si", 0.3303, 0.161, 0.5364], ["Si", 0.496, 0.4956, 0.5354], ["Si", 0.6648, 0.8277, 0.5351], ["Si", 0.5031, 0.0014, 0.5355], ["Si", 0.6663, 0.3321, 0.5371], ["Si", 0.8286, 0.6642, 0.5341], ["Si", 0.8367, 0.1669, 0.5347], ["C", 0.1659, 0.6657, 0.522], ["C", 0.3335, 0.9977, 0.5232], ["C", 0.1665, 0.1667, 0.5224], ["C", 0.3319, 0.4984, 0.5225], ["C", 0.5017, 0.8339, 0.5227], ["C", 0.4972, 0.3288, 0.5236], ["C", 0.6636, 0.6635, 0.5221], ["C", 0.8309, 0.9961, 0.5218], ["C", 0.6686, 0.1669, 0.5229], ["C", 0.8307, 0.4988, 0.5225], ["C", 0.9992, 0.8292, 0.5214], ["C", 0.0006, 0.3324, 0.5221], ["Si", 0.1671, 0.6667, 0.4855], ["Si", 0.3343, 0.9996, 0.486], ["Si", 0.1683, 0.1686, 0.4847], ["Si", 0.3326, 0.4997, 0.4858], ["Si", 0.5001, 0.8332, 0.4858], ["Si", 0.5, 0.3321, 0.4863], ["Si", 0.6651, 0.6652, 0.4855], ["Si", 0.8312, 0.9992, 0.4843], ["Si", 0.667, 0.1675, 0.486], ["Si", 0.8317, 0.4989, 0.4858], ["Si", 0.9999, 0.8311, 0.4841], ["Si", 0.0004, 0.334, 0.4856], ["C", 0.1667, 0.5, 0.473], ["C", 0.3333, 0.8333, 0.473], ["C", 0.1667, 1.0, 0.473], ["C", 0.3333, 0.3333, 0.473], ["C", 0.5, 0.6667, 0.473], ["C", 0.5, 0.1667, 0.473], ["C", 0.6667, 0.5, 0.473], ["C", 0.8333, 0.8333, 0.473], ["C", 0.6667, 1.0, 0.473], ["C", 0.8333, 0.3333, 0.473], ["C", 0.0, 0.6667, 0.473], ["C", 0.0, 0.1667, 0.473], ["Si", 0.1667, 0.5, 0.4361], ["Si", 0.3333, 0.8333, 0.4361], ["Si", 0.1667, 1.0, 0.4361], ["Si", 0.3333, 0.3333, 0.4361], ["Si", 0.5, 0.6667, 0.4361], ["Si", 0.5, 0.1667, 0.4361], ["Si", 0.6667, 0.5, 0.4361], ["Si", 0.8333, 0.8333, 0.4361], ["Si", 0.6667, 1.0, 0.4361], ["Si", 0.8333, 0.3333, 0.4361], ["Si", 0.0, 0.6667, 0.4361], ["Si", 0.0, 0.1667, 0.4361], ["C", 0.1667, 0.6667, 0.4238], ["C", 0.3333, 0.0, 0.4238], ["C", 0.1667, 0.1667, 0.4238], ["C", 0.3333, 0.5, 0.4238], ["C", 0.5, 0.8333, 0.4238], ["C", 0.5, 0.3333, 0.4238], ["C", 0.6667, 0.6667, 0.4238], ["C", 0.8333, 0.0, 0.4238], ["C", 0.6667, 0.1667, 0.4238], ["C", 0.8333, 0.5, 0.4238], ["C", 0.0, 0.8333, 0.4238], ["C", 0.0, 0.3333, 0.4238], ["Si", 0.1667, 0.6667, 0.387], ["Si", 0.3333, 0.0, 0.387], ["Si", 0.1667, 0.1667, 0.387], ["Si", 0.3333, 0.5, 0.387], ["Si", 0.5, 0.8333, 0.387], ["Si", 0.5, 0.3333, 0.387], ["Si", 0.6667, 0.6667, 0.387], ["Si", 0.8333, 0.0, 0.387], ["Si", 0.6667, 0.1667, 0.387], ["Si", 0.8333, 0.5, 0.387], ["Si", 0.0, 0.8333, 0.387], ["Si", 0.0, 0.3333, 0.387], ["C", 1.0, 0.5, 0.3749], ["C", 0.1667, 0.8333, 0.3749], ["C", 0.0, 0.0, 0.3749], ["C", 0.1667, 0.3333, 0.3749], ["C", 0.3333, 0.6667, 0.3749], ["C", 0.3333, 0.1667, 0.3749], ["C", 0.5, 0.5, 0.3749], ["C", 0.6667, 0.8333, 0.3749], ["C", 0.5, 1.0, 0.3749], ["C", 0.6667, 0.3333, 0.3749], ["C", 0.8333, 0.6667, 0.3749], ["C", 0.8333, 0.1667, 0.3749], ["Si", 1.0, 0.5, 0.3379], ["Si", 0.1667, 0.8333, 0.3379], ["Si", 0.0, 0.0, 0.3379], ["Si", 0.1667, 0.3333, 0.3379], ["Si", 0.3333, 0.6667, 0.3379], ["Si", 0.3333, 0.1667, 0.3379], ["Si", 0.5, 0.5, 0.3379], ["Si", 0.6667, 0.8333, 0.3379], ["Si", 0.5, 1.0, 0.3379], ["Si", 0.6667, 0.3333, 0.3379], ["Si", 0.8333, 0.6667, 0.3379], ["Si", 0.8333, 0.1667, 0.3379], ["C", 0.1667, 0.6667, 0.3256], ["C", 0.3333, 0.0, 0.3256], ["C", 0.1667, 0.1667, 0.3256], ["C", 0.3333, 0.5, 0.3256], ["C", 0.5, 0.8333, 0.3256], ["C", 0.5, 0.3333, 0.3256], ["C", 0.6667, 0.6667, 0.3256], ["C", 0.8333, 0.0, 0.3256], ["C", 0.6667, 0.1667, 0.3256], ["C", 0.8333, 0.5, 0.3256], ["C", 0.0, 0.8333, 0.3256], ["C", 0.0, 0.3333, 0.3256], ["H", 0.1667, 0.6667, 0.3048], ["H", 0.3333, 0.0, 0.3048], ["H", 0.1667, 0.1667, 0.3048], ["H", 0.3333, 0.5, 0.3048], ["H", 0.5, 0.8333, 0.3048], ["H", 0.5, 0.3333, 0.3048], ["H", 0.6667, 0.6667, 0.3048], ["H", 0.8333, 0.0, 0.3048], ["H", 0.6667, 0.1667, 0.3048], ["H", 0.8333, 0.5, 0.3048], ["H", 0.0, 0.8333, 0.3048], ["H", 0.0, 0.3333, 0.3048], ["Si", 0.9995, 0.502, 0.9995], ["Si", 0.1708, 0.8356, 0.9982], ["Si", 0.0039, 0.0007, 0.9969], ["Si", 0.1639, 0.3353, 0.9977], ["Si", 0.3319, 0.6672, 0.0083], ["Si", 0.3346, 0.1696, 0.0069], ["Si", 0.5001, 0.5018, 0.9981], ["Si", 0.6653, 0.8303, 0.9983], ["Si", 0.5041, 0.0134, 0.9994], ["Si", 0.6704, 0.337, 0.9999], ["Si", 0.8346, 0.668, 0.9973], ["Si", 0.8313, 0.1655, 0.9991], ["C", 0.1657, 0.6683, 0.0129], ["C", 0.3334, 0.002, 0.0126], ["C", 0.1669, 0.1702, 0.0113], ["C", 0.3326, 0.4993, 0.0116], ["C", 0.4997, 0.838, 0.0116], ["C", 0.5015, 0.3366, 0.0125], ["C", 0.6667, 0.6662, 0.0113], ["C", 0.8341, 0.9987, 0.0107], ["C", 0.6696, 0.1707, 0.0128], ["C", 0.8353, 0.5039, 0.0121], ["C", 0.0026, 0.8345, 0.0104], ["C", 0.9996, 0.3339, 0.0117], ["Si", 0.1649, 0.6665, 0.0498], ["Si", 0.333, 0.9999, 0.0496], ["Si", 0.1652, 0.1667, 0.0491], ["Si", 0.333, 0.4989, 0.0494], ["Si", 0.5011, 0.8351, 0.0494], ["Si", 0.5013, 0.3346, 0.0495], ["Si", 0.6676, 0.6667, 0.0481], ["Si", 0.8337, 0.9989, 0.0479], ["Si", 0.6678, 0.1678, 0.0489], ["Si", 0.8337, 0.5005, 0.0485], ["Si", 0.9996, 0.8331, 0.0477], ["Si", 0.9993, 0.333, 0.0484], ["C", 0.1667, 0.5, 0.0613], ["C", 0.3333, 0.8333, 0.0613], ["C", 0.1667, 1.0, 0.0613], ["C", 0.3333, 0.3333, 0.0613], ["C", 0.5, 0.6667, 0.0613], ["C", 0.5, 0.1667, 0.0613], ["C", 0.6667, 0.5, 0.0613], ["C", 0.8333, 0.8333, 0.0613], ["C", 0.6667, 1.0, 0.0613], ["C", 0.8333, 0.3333, 0.0613], ["C", 0.0, 0.6667, 0.0613], ["C", 0.0, 0.1667, 0.0613], ["Si", 0.1667, 0.5, 0.0982], ["Si", 0.3333, 0.8333, 0.0982], ["Si", 0.1667, 1.0, 0.0982], ["Si", 0.3333, 0.3333, 0.0982], ["Si", 0.5, 0.6667, 0.0982], ["Si", 0.5, 0.1667, 0.0982], ["Si", 0.6667, 0.5, 0.0982], ["Si", 0.8333, 0.8333, 0.0982], ["Si", 0.6667, 1.0, 0.0982], ["Si", 0.8333, 0.3333, 0.0982], ["Si", 0.0, 0.6667, 0.0982], ["Si", 0.0, 0.1667, 0.0982], ["C", 0.1667, 0.6667, 0.1105], ["C", 0.3333, 0.0, 0.1105], ["C", 0.1667, 0.1667, 0.1105], ["C", 0.3333, 0.5, 0.1105], ["C", 0.5, 0.8333, 0.1105], ["C", 0.5, 0.3333, 0.1105], ["C", 0.6667, 0.6667, 0.1105], ["C", 0.8333, 0.0, 0.1105], ["C", 0.6667, 0.1667, 0.1105], ["C", 0.8333, 0.5, 0.1105], ["C", 0.0, 0.8333, 0.1105], ["C", 0.0, 0.3333, 0.1105], ["Si", 0.1667, 0.6667, 0.1473], ["Si", 0.3333, 0.0, 0.1473], ["Si", 0.1667, 0.1667, 0.1473], ["Si", 0.3333, 0.5, 0.1473], ["Si", 0.5, 0.8333, 0.1473], ["Si", 0.5, 0.3333, 0.1473], ["Si", 0.6667, 0.6667, 0.1473], ["Si", 0.8333, 0.0, 0.1473], ["Si", 0.6667, 0.1667, 0.1473], ["Si", 0.8333, 0.5, 0.1473], ["Si", 0.0, 0.8333, 0.1473], ["Si", 0.0, 0.3333, 0.1473], ["C", 1.0, 0.5, 0.1594], ["C", 0.1667, 0.8333, 0.1594], ["C", 0.0, 0.0, 0.1594], ["C", 0.1667, 0.3333, 0.1594], ["C", 0.3333, 0.6667, 0.1594], ["C", 0.3333, 0.1667, 0.1594], ["C", 0.5, 0.5, 0.1594], ["C", 0.6667, 0.8333, 0.1594], ["C", 0.5, 1.0, 0.1594], ["C", 0.6667, 0.3333, 0.1594], ["C", 0.8333, 0.6667, 0.1594], ["C", 0.8333, 0.1667, 0.1594], ["Si", 1.0, 0.5, 0.1964], ["Si", 0.1667, 0.8333, 0.1964], ["Si", 0.0, 0.0, 0.1964], ["Si", 0.1667, 0.3333, 0.1964], ["Si", 0.3333, 0.6667, 0.1964], ["Si", 0.3333, 0.1667, 0.1964], ["Si", 0.5, 0.5, 0.1964], ["Si", 0.6667, 0.8333, 0.1964], ["Si", 0.5, 1.0, 0.1964], ["Si", 0.6667, 0.3333, 0.1964], ["Si", 0.8333, 0.6667, 0.1964], ["Si", 0.8333, 0.1667, 0.1964], ["C", 0.1667, 0.6667, 0.2087], ["C", 0.3333, 0.0, 0.2087], ["C", 0.1667, 0.1667, 0.2087], ["C", 0.3333, 0.5, 0.2087], ["C", 0.5, 0.8333, 0.2087], ["C", 0.5, 0.3333, 0.2087], ["C", 0.6667, 0.6667, 0.2087], ["C", 0.8333, 0.0, 0.2087], ["C", 0.6667, 0.1667, 0.2087], ["C", 0.8333, 0.5, 0.2087], ["C", 0.0, 0.8333, 0.2087], ["C", 0.0, 0.3333, 0.2087], ["H", 0.1667, 0.6667, 0.2295], ["H", 0.3333, 0.0, 0.2295], ["H", 0.1667, 0.1667, 0.2295], ["H", 0.3333, 0.5, 0.2295], ["H", 0.5, 0.8333, 0.2295], ["H", 0.5, 0.3333, 0.2295], ["H", 0.6667, 0.6667, 0.2295], ["H", 0.8333, 0.0, 0.2295], ["H", 0.6667, 0.1667, 0.2295], ["H", 0.8333, 0.5, 0.2295], ["H", 0.0, 0.8333, 0.2295], ["H", 0.0, 0.3333, 0.2295], ["O", 0.6286, 0.5912, 0.621], ["Sr", 0.9622, 0.4216, 0.8054], ["O", 0.6682, 0.8242, 0.5674], ["Sr", 0.37, 0.3245, 0.6017], ["O", 0.3414, 0.1219, 0.897], ["Sr", 0.6663, 0.6705, 0.7262], ["O", 0.9614, 0.654, 0.8081], ["O", 0.4328, 0.8196, 0.6179], ["O", 0.6071, 0.9542, 0.9127], ["O", 0.4023, 0.7159, 0.8576], ["O", 0.4456, 0.194, 0.6324], ["O", 0.1656, 0.3261, 0.5677], ["Sr", 0.1074, 0.6296, 0.6587], ["O", 0.8111, 0.994, 0.7397], ["O", 0.5131, 0.0049, 0.5679], ["O", 0.2782, 0.6943, 0.9134], ["Sr", 0.8025, 0.499, 0.8744], ["Sr", 0.7497, 0.9986, 0.6964], ["Sr", 0.3923, 0.4863, 0.8378], ["O", 0.1138, 0.1198, 0.6196], ["O", 0.5049, 0.0288, 0.9686], ["Sr", 0.2197, 0.0916, 0.661], ["O", 0.2713, 0.7533, 0.7541], ["O", 0.2756, 0.4419, 0.7445], ["Sr", 0.5686, 0.2928, 0.6932], ["Sr", 0.7016, 0.5013, 0.7888], ["O", 0.5894, 0.9028, 0.8019], ["O", 0.315, 0.2185, 0.7031], ["Mg", 0.4736, 0.8791, 0.8329], ["O", 0.0281, 0.7303, 0.8843], ["O", 0.0035, 0.1396, 0.6816], ["O", 0.2564, 0.8875, 0.6646], ["O", 0.6698, 0.3249, 0.5687], ["Sr", 0.5191, 0.0246, 0.6488], ["Sr", 0.2061, 0.3795, 0.6974], ["Mg", 0.6545, 0.4966, 0.9494], ["O", 0.6426, 0.4282, 0.9139], ["O", 0.1584, 0.3356, 0.9662], ["O", 0.8337, 0.6799, 0.566], ["Sr", 0.0438, 0.0175, 0.7236], ["O", 0.8301, 0.6618, 0.9656], ["Mg", 0.7022, 0.1756, 0.5849], ["Sr", 0.481, 0.1975, 0.8272], ["O", 0.6487, 0.6733, 0.7714], ["O", 0.9578, 0.4077, 0.8571], ["O", 0.9972, 0.5009, 0.5655], ["Sr", 0.1722, 0.8545, 0.7862], ["Sr", 0.395, 0.2942, 0.7508], ["O", 0.1487, 0.0544, 0.7662], ["Sr", 0.2097, 0.2027, 0.9293], ["Sr", 0.31, 0.9708, 0.5999], ["Sr", 0.8193, 0.7167, 0.6637], ["Sr", 0.6537, 0.1993, 0.9342], ["O", 0.7988, 0.4866, 0.6719], ["Sr", 0.7618, 0.1896, 0.757], ["Sr", 0.1545, 0.2809, 0.7852], ["O", 0.1529, 0.5841, 0.7039], ["O", 0.0242, 0.0158, 0.9658], ["Mg", 0.1638, 0.5474, 0.7425], ["O", 0.9952, 0.0705, 0.8997], ["O", 0.9002, 0.1617, 0.7995], ["O", 0.3027, 0.1434, 0.5677], ["O", 0.1976, 0.8308, 0.9676], ["Mg", 0.4686, 0.3374, 0.8902], ["O", 0.8436, 0.1505, 0.5659], ["O", 0.3047, 0.9214, 0.8318], ["O", 0.4115, 0.3481, 0.7995], ["O", 0.3376, 0.6746, 0.5659], ["O", 0.6246, 0.7482, 0.6811], ["Sr", 0.167, 0.5206, 0.5969], ["O", 0.6822, 0.2567, 0.7975], ["Sr", 0.8166, 0.9142, 0.7835], ["Sr", 0.3238, 0.8583, 0.7102], ["O", 0.1447, 0.8241, 0.5666], ["Sr", 0.468, 0.6513, 0.6445], ["Mg", 0.7106, 0.1049, 0.8147], ["O", 0.4991, 0.4995, 0.5668], ["Sr", 0.1096, 0.9747, 0.874], ["O", 0.6423, 0.8199, 0.9674], ["Mg", 0.9794, 0.6523, 0.5826], ["Sr", 0.7291, 0.4113, 0.6263], ["Sr", 0.1363, 0.6715, 0.8439], ["Mg", 0.5021, 0.8298, 0.5832], ["O", 0.333, 0.4149, 0.8938], ["O", 0.9119, 0.771, 0.7081], ["O", 0.9144, 0.3188, 0.9172], ["Sr", 0.9048, 0.5435, 0.7177], ["O", 0.9918, 0.6067, 0.6177], ["Sr", 0.4223, 0.6741, 0.7789], ["O", 0.6468, 0.4241, 0.7337], ["Sr", 0.038, 0.6885, 0.934], ["Sr", 0.4176, 0.8021, 0.9504], ["Sr", 0.9828, 0.225, 0.6403], ["Mg", 0.6626, 0.6498, 0.5849], ["Sr", 0.8253, 0.9795, 0.9377], ["O", 0.2239, 0.5145, 0.809], ["O", 0.56, 0.4068, 0.8558], ["Sr", 0.4887, 0.6773, 0.897], ["O", 0.6643, 0.3452, 0.969], ["O", 0.6175, 0.0666, 0.8498], ["Sr", 0.0161, 0.0672, 0.5798], ["O", 0.9639, 0.4219, 0.754], ["O", 0.0127, 0.5126, 0.9682], ["O", 0.208, 0.4623, 0.6434], ["O", 0.5676, 0.066, 0.6966], ["Mg", 0.9888, 0.3413, 0.952], ["Sr", 0.1324, 0.464, 0.8922], ["Sr", 0.831, 0.1531, 0.8783], ["O", 0.8293, 0.1689, 0.9675], ["O", 0.489, 0.4876, 0.9671], ["O", 0.7467, 0.1876, 0.6221], ["Sr", 0.4074, 0.934, 0.8858]]}, "definitions": "The barrier for holes is the channel's valence edge less the insulator's, and that for electrons is the insulator's conduction edge less the channel's. By our own rule, the glass's valence edge passes over one filled level for every 20 anions, which in oxides usually puts it 0.2 to 0.7 eV under the highest, and with nitrogen can put it further. Its conduction edge passes over up to as many empty levels that are spread over fewer than ten atoms.", "run_times": ["r²SCAN and HSE06 on the channel's crystal (8 atoms): 8 s on 16 vCPUs (Intel Xeon).", "melt, quench and vibrations of the glass with PET-MAD, 6 runs (110 atoms): 1,701 to 2,383 s each on 4 vCPUs (AMD EPYC).", "r²SCAN relaxation of the glass in the DFT code, 6 runs (110 atoms): 141 to 866 s each on 16 vCPUs (AMD EPYC, Intel Xeon).", "levels of the glass in the DFT code, once with HSE06 and twice with dielectric-dependent PBE0, 6 runs (110 atoms): 374 to 1,524 s each on 16 vCPUs (AMD EPYC, Intel Xeon).", "melt and quench of the insulator on the channel with PET-MAD, 10 runs (280 atoms): 1,104 to 1,965 s each on 16 vCPUs (AMD EPYC).", "r²SCAN relaxation of the stack in the DFT code, 10 runs (376 atoms): 377 to 716 s each on 16 vCPUs (Intel Xeon)."]}